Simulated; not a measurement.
{"formula": "Fe2Co3Pt3", "space_group": "Pmmm", "property": "electric field gradients and quadrupole couplings", "method": {"name": "r²SCAN", "program": "dft", "known_error": "These runs use the DFT code's usual PAW data, as the ground state did."}, "notes": ["The gradients are for atoms at rest. Vzz is the tensor's principal value of largest size. A coupling is the size of eQVzz/h, for the isotope's tabulated quadrupole moment Q (Stone, IAEA, INDC(NDS)-0833, 2021). A site's number counts its element's sites in the structure's order.", "Spin–orbit coupling is left out, which can move the gradients at and beside Pt. In our tests it moved some heavy elements' by next to nothing, and Bi's in Bi₂Se₃ by over half.", "The gradients are those of the magnetic state, whose order, uneven filling of the orbitals or slight distortion can give a site a gradient or an asymmetry that the structure's symmetry forbids. Where it makes a site's atoms differ, the largest is given. An NQR line leaves out the hyperfine field of that order, which would split it.", "The remaining notes are on the crystal's structure and ground state.", "r²SCAN puts the magnetic metals Cr, Fe and Co too low in energy beside many of their compounds, so one that has been made can seem unstable, most of all where that element is among its competing phases.", "r²SCAN can give a metal moments that are too large, or that the real one lacks, and can choose the wrong order."], "caution": "Some of these results are doubtful; see the notes after them.", "structure": {"cell": {"a": 3.644, "b": 3.777, "c": 7.602}, "sites": [["Fe", "2q", 0, 0, 0.2404], ["Co", "1b", 0.5, 0, 0], ["Co", "1e", 0, 0.5, 0], ["Co", "1g", 0, 0.5, 0.5], ["Pt", "1d", 0.5, 0, 0.5], ["Pt", "2t", 0.5, 0.5, 0.241]], "relaxed_in": "r²SCAN", "starting_structure": "a calculated one from the Alexandria database"}, "values": {"sites": {"Fe": {"Vzz_1e21_V_per_m2": 1.04, "asymmetry": 0.76}, "Co1": {"Vzz_1e21_V_per_m2": 4.54, "asymmetry": 0.59, "isotope": "59Co", "quadrupole_coupling_size_MHz": 46.1, "highest_NQR_line_MHz": 9.52}, "Co2": {"Vzz_1e21_V_per_m2": 5.22, "asymmetry": 0.21, "isotope": "59Co", "quadrupole_coupling_size_MHz": 53.0, "highest_NQR_line_MHz": 11.3}, "Co3": {"Vzz_1e21_V_per_m2": 4.44, "asymmetry": 0.49, "isotope": "59Co", "quadrupole_coupling_size_MHz": 45.1, "highest_NQR_line_MHz": 9.42}, "Pt1": {"Vzz_1e21_V_per_m2": 7.8, "asymmetry": 0.3, "Vzz_axis": "along a"}, "Pt2": {"Vzz_1e21_V_per_m2": 6.0, "asymmetry": 0.24, "Vzz_axis": "along a"}}}, "ground_state": {"method": "r²SCAN", "program": "dft", "energy_above_hull_meV_per_atom": 34, "magnetic_order": "ferromagnetic"}, "notes_on_the_results": {"notes": ["By Löwdin's projections in the DFT code, Pt1's d orbitals hold 9.06 electrons, and dxy + dx²−y² − (dxz + dyz)/2 − dz² is −0.03, with z along the axis of Vzz; Pt2's d orbitals hold 9.08 electrons, and dxy + dx²−y² − (dxz + dyz)/2 − dz² is −0.01, with z along the axis of Vzz. These counts move charge from anions to cations, so they compare only between sites with like neighbours, and to about 0.03 electron. A positive imbalance makes Vzz more positive, but uneven p orbitals, which aren't counted, often outweigh it.", "The gradient at Pt1 and Pt2 is what is left of large parts that cancel.", "At Fe, Co1, Co2 and Co3, a coarser mesh of k-points may change the gradient by up to a quarter, or by 0.04 × 10²¹ V/m² where it is small.", "We haven't compared a gradient at Pt1 and Pt2 with measurement, so the known error doesn't cover it."]}, "run_times": {"this_property": ["r²SCAN single point with electric field gradients (8 atoms, 3,762 k-points, spin-polarised): 2.5 min on 16 vCPUs (Intel Xeon).", "r²SCAN single point with electric field gradients on a coarser k-mesh as a check (8 atoms, 1,764 k-points, spin-polarised): 84 s on 16 vCPUs (Intel Xeon).", "r²SCAN single point (8 atoms, 880 k-points, spin-polarised): 65 s on 16 vCPUs (AMD EPYC).", "Together these used 80 vCPU-minutes."]}}